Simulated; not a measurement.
{"formula": "C28H28Cu2I2N6S2", "space_group": "P-1", "property": "effective masses", "method": {"name": "r²SCAN+rVV10 without spin–orbit coupling or phonons, as the bare bands' conductivity masses, averaged over each edge's carriers at 300 K", "program": "The DFT code and BoltzTraP2 26.3.1"}, "notes": ["A carrier's mass is the harmonic mean over directions.", "The distance to the next band is the least at one k-point, among the states within 0.1 eV of the edge.", "A density-of-states mass gives the effective density of states at 300 K, and can lie under the conductivity mass where a band isn't parabolic.", "Spin–orbit coupling on its heavy atoms can change the masses markedly.", "Values are capped at 50 mₑ. A heavier mass is only rough, and the interpolation's noise can make it far too light.", "Coordinates of k are in the reciprocal axes of the conventional cell.", "The remaining notes are on the crystal's structure and ground state.", "r²SCAN binds monovalent Cu in halides too weakly against divalent Cu and the metal, by 0.3 to 0.5 eV for each Cu atom in our tests against measurement. So it makes the real CuCl, CuBr and CuI unstable, and halides with less Cu too stable.", "r²SCAN+rVV10 puts Cu's and Ag's filled d levels too high, so such a compound's gap is typically 0.6 to 1.1 eV too narrow, and can close."], "caution": "Some of these results are doubtful; see the notes after them.", "values": {"electron_mass_mₑ": 38, "electron_masses_by_direction_mₑ": {"at 16° from c": 20, "at 27° from [011]": "over 50", "at 5° from the normal to the bc plane": "over 50"}, "electron_density_of_states_mass_mₑ": 14, "effective_density_of_conduction_states_at_300_K_per_cm3": 1.3e+21, "conduction_bottom_at": "zone-boundary point k = (0, 0.5, 0)", "distance_to_the_next_conduction_band_eV": 0.0, "hole_mass_mₑ": 38, "hole_masses_by_direction_mₑ": {"along a": 13, "at 13° from [01−1]": "over 50", "at 19° from [011]": "over 50"}, "hole_density_of_states_mass_mₑ": 14, "effective_density_of_valence_states_at_300_K_per_cm3": 1.3e+21, "valence_top_at": "zone-boundary point k = (0, 0.5, 0)", "distance_to_the_next_valence_band_eV": 0.03}, "structure": {"cell": {"a": 7.71, "b": 9.635, "c": 11.498, "alpha": 109.51, "beta": 90.87, "gamma": 111.28}, "sites": [["N", "2i", 0.0986, 0.2849, 0.086], ["N", "2i", 0.1796, 0.4381, 0.3048], ["N", "2i", 0.2844, 0.7036, 0.5712], ["H", "2i", -0.0143, 0.8523, 0.1371], ["H", "2i", 0.0202, 0.5686, 0.3807], ["H", "2i", 0.0047, 0.8686, 0.6662], ["H", "2i", 0.1841, 0.5157, 0.8157], ["H", "2i", 0.1656, 0.949, 0.3494], ["H", "2i", 0.204, 0.9635, 0.7876], ["H", "2i", 0.2115, 0.0223, 0.6557], ["H", "2i", 0.2064, 0.0304, 0.0316], ["H", "2i", 0.318, 0.5798, 0.9895], ["H", "2i", 0.3727, 0.1881, -0.0045], ["H", "2i", 0.3652, 0.8467, 0.8978], ["H", "2i", 0.4193, 0.8571, 0.3798], ["H", "2i", 0.4668, 0.9903, 0.1284], ["H", "2i", 0.4934, 0.6733, 0.2], ["Cu", "2i", 0.3583, 0.5341, 0.4678], ["C", "2i", 0.0405, 0.4878, 0.2955], ["C", "2i", 0.0361, 0.6598, 0.9229], ["C", "2i", 0.0734, 0.5595, 0.8158], ["C", "2i", 0.0978, 0.8145, 0.1519], ["C", "2i", 0.1402, 0.7118, 0.0485], ["C", "2i", 0.1587, 0.921, 0.687], ["C", "2i", 0.1979, 0.3338, 0.1974], ["C", "2i", 0.198, 0.8677, 0.2703], ["C", "2i", 0.2298, 0.8013, 0.6225], ["C", "2i", 0.284, 0.6614, 0.0674], ["C", "2i", 0.3417, 0.818, 0.2874], ["C", "2i", 0.3487, 0.1237, 0.0597], ["C", "2i", 0.3838, 0.7143, 0.1856], ["C", "2i", 0.4968, 0.0552, 0.0643], ["S", "2i", 0.3696, 0.2622, 0.2161], ["I", "2i", 0.2949, 0.3095, 0.5638]], "relaxed_in": "r²SCAN+rVV10", "starting_structure": "a measured one from the Crystallography Open Database"}, "ground_state": {"method": "r²SCAN+rVV10", "program": "dft", "energy_above_hull_meV_per_atom": 207, "magnetic_order": "none"}, "notes_on_the_results": {"notes": ["Electrons, whose edge lies at the zone-boundary point k = (0, 0.5, 0): 20.4 mₑ at 16° from c, 52 at 27° from [011] and 98 at 5° from the normal to the bc plane, with a harmonic mean of 38.2. Their density-of-states mass, with all bands and valleys, is 14.0 mₑ. At the edge's own wavevector, the next band lies 0.03 eV higher. Among the states within 0.1 eV of the edge, that vertical distance falls to zero.", "Holes, whose edge lies at the zone-boundary point k = (0, 0.5, 0): 13.4 mₑ along a, 270 at 13° from [01−1] and 560 at 19° from [011], with a harmonic mean of 37.5. Their density-of-states mass, with all bands and valleys, is 13.6 mₑ. At the edge's own wavevector, the next band lies 0.10 eV lower. Among the states within 0.1 eV of the edge, that vertical distance falls to about 0.03 eV.", "The gap of these bands, 1.46 eV, is well under HSE06's with spin–orbit coupling, 2.44, so their edges may be other states than the real ones, or have other shapes.", "The remaining notes are on the crystal's structure and ground state.", "Its volume ends 5% smaller than in the measured structure from which it began. The calculation leaves out thermal and zero-point expansion."], "on_the_method": {"known_error": "We have no test on bands as narrow as its electrons' and holes', whose masses depend strongly on the functional, and whose real carriers often hop as small polarons."}}, "run_times": {"this_property": ["r²SCAN+rVV10 single point with band energies, 4 runs (68 atoms, 18 k-points): from 31 s (bands at 46 k-points) to 84 s (bands at 320 k-points) on 16 vCPUs (AMD EPYC), summing to 3.7 min.", "BoltzTraP2, band interpolation and Boltzmann transport (68 atoms, 6 bands, 79 irreducible k-points): 3 s on 4 vCPUs (AMD EPYC).", "Together these used 60 vCPU-minutes."]}}